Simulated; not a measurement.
{"formula": "Ag2Au6Si", "space_group": "P-62m", "property": "optical response and colour of a metal", "method": {"name": "r²SCAN", "program": "dft", "known_error": "In our tests on 21 metals, its reflectance near 633 nm missed the measured one by 4 percentage points in the median, but by 19 to 28 in copper, TiN and AuAl₂, and in an earlier test by 38 in VN."}, "notes": ["The spectrum is that of independent particles, without local fields or spin–orbit coupling. The free electrons' damping isn't calculated, but taken as 0.1 eV. The transitions between bands are smeared by 0.1 eV, and their lifetimes, which would smooth peaks and dips, are left out.", "A reflectance is a flat surface's at normal incidence, and the colour is that of its mirror reflection in daylight. They and ε are means over polarisations. The film is free-standing and has that mean ε, and the sunlight is AM1.5G. The sphere is far smaller than the wavelength, and a value for a range is a mean over photon energy.", "r²SCAN puts the filled d bands of Ag and Au too high, so any transitions from them begin too low, in a true metal by some tenths of an eV.", "The lowest plasmon is taken as the first energy at which ε₁ rises through zero with an ε₂ under 2, or under 5 if that zero is sharp."], "structure": {"cell": {"a": 7.989, "c": 2.831}, "sites": [["Ag", "2c", "1/3", "2/3", 0], ["Au", "3f", 0.2697, 0, 0], ["Au", "3g", 0.6039, 0, 0.5], ["Si", "1b", 0, 0, 0.5]], "relaxed_in": "r²SCAN", "starting_structure": "a calculated one from the Alexandria database"}, "values": {"unscreened_plasma_energy_of_free_electrons_eV": 5.25, "least_unscreened_plasma_energy_over_polarisations_eV": 4.78, "polarisation_of_plasmon_and_onset": "along c", "lowest_plasmon_eV": null, "interband_onset_eV": null, "reflectance_percent": {"450 nm": 57, "550 nm": 71, "633 nm": 75, "650 nm": 76}, "permittivity_at_633_nm": {"ε1": -17, "ε2": 15}, "interband_ε2": {"0.5 eV": 103, "0.75 eV": 73, "1 eV": 49, "1.25 eV": 36, "1.5 eV": 31, "2 eV": 13, "3 eV": 7.7, "5 eV": 5.2}, "plasmonic_quality_−ε1/ε2_at_633_nm": 1.2, "colour_CIELAB": {"L*": 87, "a*": -1, "b*": 11, "C*": 11}, "sunlight_absorbed_by_an_opaque_piece_percent": 27, "daylight_through_a_10_nm_film_percent": 30, "width_of_hyperbolic_range_eV": 0.0, "absorption_of_a_small_sphere_in_water_um2_per_um3": {"400 to 700 nm": 23, "700 to 1350 nm": 2.8}, "mean_interband_ε2_from_800_to_2500_nm": 54}, "ground_state": {"method": "r²SCAN", "program": "dft", "energy_above_hull_meV_per_atom": 77, "magnetic_order": "none"}, "notes_on_the_results": {"notes": ["The free electrons' plasma energy is 5.25 eV (4.8 across c and 6.1 along c). The plasmon is given for light polarised along c, where the crystal conducts best. That polarisation's ε₁ first rises through zero at 5.44 eV, but with an ε₂ of 4.5 that is too damped to count as a plasmon. With such a loss a zero counts only if its width is under a fifth of its energy, and this one's width is 3.26 eV. That polarisation has no plasmon up to 23 eV.", "For light polarised along c, the ε₂ of the transitions between bands is already over 1 at 0.3 eV, the lowest energy that is looked at, so no onset is given.", "The absorption of a small sphere of it in water has no strong, clear peak between 0.5 and 5 eV, but rises to 79 μm² per μm³ by 5 eV. The sphere's plasmon needs ε₁ near −3.5 and a small ε₂.", "From 7.06 eV to 8 eV, the highest that is looked at, ε₁ is negative for one polarisation and positive for another, and that is the widest of several such stretches. But to count as hyperbolic it has to be larger in size than ε₂ in both, and no such range is 0.05 eV wide. Within that stretch it comes nearest at 7.99 eV, where ε is 0.40 + 3.6i across c and −0.35 + 4.1i along c."]}, "run_times": {"this_property": ["r²SCAN single point with independent-particle optics (9 atoms, 540 k-points, 127 bands, k·p interpolation between the k-points): 1.8 min on 4 vCPUs (Intel Xeon)."]}}